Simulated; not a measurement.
{"material": "A free film of polar orthorhombic (Pca2₁) ZrO2 with (111) faces, 5 layers of cations thick, at its crystal's own lattice, with 1 × (HCl taken up) on each face of the cell", "series": ["A free film of polar orthorhombic (Pca2₁) ZrO2 with (111) faces, 5 layers of cations thick, at its crystal's own lattice, with both faces ended alike. What changes is the ending.", "A free film of a compound in the phase polar orthorhombic (Pca2₁) with (111) faces, 5 layers of cations thick, at its crystal's own lattice, with 1 × (HCl taken up) on each face of the cell. What changes is the compound.", "A free film of ZrO2 with faces that come from the fluorite cube's {111}, 5 layers of cations thick, at its crystal's own lattice, with 1 × (HCl taken up) on each face of the cell. What changes is the phase and its face.", "A free film of polar orthorhombic (Pca2₁) ZrO2 with (111) faces, 5 layers of cations thick, at its crystal's own lattice, with n × (HCl taken up) on each face of the cell. What changes is the number n."], "method": "Plane-wave PAW DFT in VASP 6.6.1, with static nuclei and a 600 eV cutoff, on a neutral periodic film of Zr20O40Cl2H2 with 14 Å of vacuum and a dipole correction. It was cut from the crystal's r²SCAN+rVV10 structure (indexed on a cell of 5.273, 5.062 and 5.085 Å at 90.0°, 90.0° and 90.0°), with a face of 7.175 × 7.310 Å at 60.8°. Energies are on a 1×2 k-mesh that is shifted off Γ. Levels are on a 2×2 one with Γ, which can miss a band's edge, and so are HSE06's energies, as differences from r²SCAN+rVV10's. One-shot HSE06 is HSE06's energy and levels on r²SCAN+rVV10's orbitals, without self-consistency. There is no vibrational energy, substrate or electrode. The learned potential PET-MAD, with an electrostatic term of ours, relaxed 849 arrangements of a face on 1 cut of the crystal, with the inside held, and then 48 whole films. It also relaxed 1 start made from the forms that like films take at another thickness or strain, in a smaller cell or in a like compound. This film comes from such a start. With steps from PET-MAD, r²SCAN+rVV10 relaxed 6 structures, and this is the lowest that keeps the phase. The others ended +0.31, -0.31, +0.34, +0.37 and +0.42 eV from it. No larger cell was searched, and no other phase unless this film or a like one fell into it. Every atom was free, with no symmetry. The other functionals' values are single points on that structure and on its crystal's. By our own marks, a film keeps its phase if at most a twentieth of its middle layers' bonds break, as few are new, and as vectors they lie within 0.35 Å of the crystal's on average. A bond that moves by over 1.2 Å counts as broken.", "known_errors": ["We have no measured energy for this sort of ending.", "The crystals' ionisation energies in HSE06, one-shot or self-consistent, against 9 from photoemission on oxides and GaN: 7% off on average (our mark is 10%), and 3 are too large in size; the changes between them are 71% off (mark 50%), and 24 of 27 go the right way. This missed our marks.", "A search with twice the effort, from another seed, found a lower form, by over 0.02 J/m², in 3 of 34 films with an ending or moved ions that keep their phase. The largest gain was 0.09 J/m², or 8% of their mean surface energy.", "The records give the forms so found, but a film with no such start may have missed as much.", "With hydrogen on the faces, the levels depend on which of several nearly tied arrangements is lowest. In 33 of our first 94 watered films with several forms, those within 0.1 eV of each other differed by over 0.5 eV in the vacuum's step, and by up to 1.9 eV, or 30% of an ionisation energy.", "In PBEsol, Quantum ESPRESSO's energies for each area differ from VASP's by 1.1% on average, in 82 of our bare films.", "On average over the 319 of our bare ZrO2 films that had both, one-shot HSE06 differs from self-consistent HSE06 by 0.2% in the energy for each area, +0.05 eV (+0.6%) in the ionisation energy and +0.12 eV (+2.4%) in the gap."], "doubts": ["Some of these results are doubtful; see the notes after them."], "thickness_at_the_crystal's_density_nm": 1.48, "r²SCAN+rVV10_phase": "Of the 53 bonds that its middle has as cut, it has broken 0, and it has made 0 new. As vectors they lie 0.16 Å from the crystal's. The coordination there is 6.5. So it keeps its phase. It is only metastable, as another film that was found lies 0.31 eV a cell (16 meV per cation) lower in r²SCAN+rVV10, at the same lattice. Of the 53 bonds that that one's middle has as cut, it has broken 0, and it has made 7 new. As vectors they lie 0.47 Å from the crystal's. The coordination there is 6.6. So it has left its phase, as it was cut. Of the compound's crystals that we calculated, each turned and strained to fit, the nearest to its middle is tetragonal (P4₂/nmc), with the atoms a root-mean-square 0.04 Å off, and the next is cubic P-43m (the rhombohedral R3m phase before any strain), at 0.17 Å.", "energies": {"about": "The film's energy over that of its crystal and the gases, for the area of its two faces, so it's their mean. The cell takes up 2 HCl, as free molecules at 0 K.", "excess_energy_J_per_m2": {"r²SCAN+rVV10": 0.895, "r²SCAN": 0.715, "PBEsol": 0.679, "LDA": 0.785, "one-shot HSE06": 0.641, "spread_as_percent_of_the_main_value": 28}, "the_compound's_usual_phase": "monoclinic (P2₁/c)", "the_film's_energy_over_that_phase's_crystal_and_the_gases_meV_per_cation": {"r²SCAN+rVV10": 290.3, "r²SCAN": 254.2, "PBEsol": 246.1, "LDA": 264.2, "one-shot HSE06": 245.3}, "its_own_crystal's_part_of_that_meV_per_cation": {"r²SCAN+rVV10": 34.8, "r²SCAN": 50.0, "PBEsol": 52.3, "LDA": 40.1, "one-shot HSE06": 62.4}, "coverage": "2.19 × (HCl taken up) per nm²", "energy_of_the_change_from_the_bare_film_eV": {"for": "each (HCl taken up)", "r²SCAN+rVV10": -1.982, "r²SCAN": -1.809, "PBEsol": -1.749, "LDA": -2.14, "one-shot HSE06": -1.728, "methods_agree_on_the_sign": "yes"}}, "r²SCAN+rVV10_stress": {"about": "The film's stress beyond its crystal's, as the mean of its two faces. It's positive where a face would shrink, and x is along the cell's first axis.", "excess_stress_N_per_m": {"xx": 0.72, "yy": 1.2, "xy": 0.05}}, "r²SCAN+rVV10_polarisation": {"the_crystal's_bound_charge_by_formal_charges": "0.91 e on each face of the cell (32 μC/cm²), positive on the bottom", "cations'_mean_shift_against_the_anions_along_x_y_and_the_normal_A": {"in_the_crystal": [0.205, -0.115, -0.169], "in_the_film's_middle": [0.172, -0.081, -0.052]}, "about_that_shift": "The film's is the crystal's, plus the mean change in each middle cation's offset from the centre of the 8 anions that are its nearest in the unstrained crystal. ", "that_shift_in_the_middle_along_the_crystal's_as_percent_of_it": 64}, "levels_eV": {"the_top's_vacuum_over_the_bottom's": {"r²SCAN+rVV10": 1.35, "r²SCAN": 1.35, "PBEsol": 1.21, "LDA": 1.23}, "about_the_edges": "Against the vacuum beside each face. The film's own edges are its last filled and first empty levels, wherever in the film they lie. The crystal's edges are those of the bulk, placed by the mean potential at the middle layers' cations, so they leave out surface states and confinement.", "the_film's_own_edges": {"r²SCAN+rVV10": {"top": {"ionisation_energy": 7.81, "electron_affinity": 4.79}, "bottom": {"ionisation_energy": 6.47, "electron_affinity": 3.45}, "gap": 3.02}, "one-shot HSE06": {"top": {"ionisation_energy": 8.5, "electron_affinity": 4.32}, "bottom": {"ionisation_energy": 7.16, "electron_affinity": 2.98}, "gap": 4.18}}, "the_crystal's_edges": {"r²SCAN+rVV10": {"top": {"ionisation_energy": 8.88, "electron_affinity": 4.5}, "bottom": {"ionisation_energy": 7.54, "electron_affinity": 3.15}, "gap": 4.39}, "one-shot HSE06": {"top": {"ionisation_energy": 9.63, "electron_affinity": 4.02}, "bottom": {"ionisation_energy": 8.28, "electron_affinity": 2.68}, "gap": 5.6}}, "change_in_the_crystal's_ionisation_energy_from_the_bare_film_as_the_faces'_mean": {"r²SCAN+rVV10": 0.77, "one-shot HSE06": 0.77, "methods_agree_on_the_sign": "yes"}}, "r²SCAN+rVV10_structure": {"about": "Coordinations are Hoppe's effective ones, with their weighted bond lengths. An anion's charge is Bader's, with its hydrogens'. A face's anions are those down to 1.2 Å under its outer layer of cations.", "space_group_within_0.05_A": "P1", "its_cut_leaves_two_like_faces": false, "the_crystal": {"coordination": 6.8, "bond_A": 2.148, "bader_charge_e": 2.68, "anions": ["4 O on 3 cations at 2.12 Å, -1.33 e", "4 O on 4 cations at 2.19 Å, -1.35 e"]}, "layers_of_cations_from_the_top": {"coordination": [5.9, 6.4, 6.5, 6.6, 5.9], "bond_A": [2.144, 2.133, 2.134, 2.139, 2.143], "bader_charge_e": [2.66, 2.68, 2.68, 2.68, 2.66]}, "spacings_between_them_A": [2.976, 2.998, 2.994, 2.923], "their_changes_from_the_crystal's_percent": [0.3, 1.1, 0.9, -1.4], "each_face's_anions_and_any_foreign_ones_inside": {"top": ["1 Cl on 1 cation at 2.47 Å, -0.67 e", "1 O on 2 cations at 2.00 Å, -1.27 e", "4 O on 3 cations at 2.13 Å, -1.32 e", "2 O on 4 cations at 2.20 Å, -1.33 e", "1 OH on 2 cations at 2.17 Å, -0.70 e"], "bottom": ["1 Cl on 1 cation at 2.49 Å, -0.69 e", "1 O on 2 cations at 2.07 Å, -1.31 e", "4 O on 3 cations at 2.13 Å, -1.32 e", "2 O on 4 cations at 2.19 Å, -1.35 e", "1 OH on 2 cations at 2.19 Å, -0.72 e"]}, "cell_A": [[7.175, 0.0, 0.0], [3.572, 6.378, 0.0], [0.0, 0.0, 30.9]], "fractional_positions": {"Cl": "0.4454 0.4962 0.7732; 0.5460 0.7258 0.2268", "H": "0.3044 0.3177 0.7520; 0.2424 0.9328 0.2483", "O": "0.2502 0.2596 0.7299; 0.7493 0.9382 0.7174; 0.8148 0.3152 0.7096; 0.3014 0.8667 0.7088; 0.1464 0.6339 0.6889; 0.6664 0.6712 0.6712; 0.5272 0.2611 0.6603; 0.1355 0.1926 0.6575; 0.9399 0.9595 0.6312; 0.4115 0.6241 0.6199; 0.4784 0.9886 0.6172; 0.9765 0.5478 0.6164; 0.8091 0.3318 0.5906; 0.3290 0.3498 0.5733; 0.7847 0.8797 0.5641; 0.1976 0.9409 0.5615; 0.5974 0.6441 0.5333; 0.0665 0.3178 0.5228; 0.1351 0.6754 0.5211; 0.6380 0.2336 0.5187; 0.4651 0.0196 0.4944; 0.9893 0.0339 0.4776; 0.4396 0.5605 0.4654; 0.8554 0.6316 0.4649; 0.2566 0.3307 0.4365; 0.7304 0.9979 0.4264; 0.7925 0.3633 0.4242; 0.3000 0.9111 0.4234; 0.1258 0.7048 0.3891; 0.6485 0.7188 0.3802; 0.1066 0.2418 0.3719; 0.5106 0.3098 0.3676; 0.9146 0.0386 0.3427; 0.9565 0.5815 0.3281; 0.3938 0.6804 0.3280; 0.4444 0.0354 0.3278; 0.7795 0.3850 0.2952; 0.2978 0.3838 0.2825; 0.7770 0.9166 0.2803; 0.1343 0.9993 0.2710", "Zr": "0.9781 0.9963 0.6952; 0.4771 0.5366 0.6946; 0.4731 0.0127 0.6882; 0.9880 0.4706 0.6880; 0.6426 0.1761 0.5990; 0.6547 0.6774 0.5987; 0.1442 0.2109 0.5920; 0.1319 0.7046 0.5910; 0.3187 0.3624 0.5011; 0.3099 0.8508 0.4991; 0.7987 0.9007 0.4981; 0.7889 0.3921 0.4943; 0.9776 0.0500 0.4070; 0.9672 0.5381 0.4031; 0.4643 0.5815 0.3981; 0.4523 0.0699 0.3967; 0.0894 0.7668 0.3117; 0.1184 0.2568 0.3060; 0.6131 0.2198 0.3046; 0.6438 0.7227 0.3043"}}, "notes_on_the_results": {"doubts": ["By formal charges, the crystal's polarisation and any moved ions leave over 11 μC/cm² on each face. So its energy and stress include those of the field and the changed polarisation throughout it, and aren't its faces' own.", "No barrier towards the lower film was calculated, so this one may only rest on a shoulder on the way there."]}, "run_times": ["a crystal's r²SCAN+rVV10 relaxation in VASP, with steps from PET-MAD, 10 runs (12 to 24 atoms): 274 to 1,537 s each on 16 vCPUs (AMD EPYC, Intel Xeon).", "a search of the faces with the learned potential PET-MAD, 5 runs (60 to 64 atoms): 288 to 763 s each on 16 vCPUs (AMD EPYC, Intel Xeon).", "a film's r²SCAN+rVV10 relaxation in VASP, with steps from PET-MAD, 9 runs (60 to 64 atoms): 636 to 2,165 s each on 16 vCPUs (AMD EPYC, Intel Xeon).", "relaxations with the learned potential PET-MAD, 3 runs (60 to 64 atoms): 84 to 103 s each on 8 vCPUs (AMD EPYC, Intel Xeon).", "a film's single points in VASP, in r²SCAN+rVV10, r²SCAN, PBEsol and the LDA, with Bader's charges by critic2, 2 runs (60 to 64 atoms): 1,005 to 2,123 s each on 16 vCPUs (AMD EPYC).", "a film's one-shot HSE06 single point in VASP, after one in r²SCAN+rVV10 (64 atoms): 960 s on 32 vCPUs (Intel Xeon).", "a crystal's single points in VASP, in r²SCAN+rVV10, r²SCAN, PBEsol and the LDA, with Bader's charges by critic2 (12 atoms): 209 s on 8 vCPUs (Intel Xeon).", "a crystal's one-shot HSE06 single point in VASP, after one in r²SCAN+rVV10, 3 runs (12 atoms): 171 to 297 s each on 8 vCPUs (AMD EPYC).", "a crystal's single points in VASP, in r²SCAN+rVV10, r²SCAN, PBEsol and the LDA, with Bader's charges by critic2, 2 runs (12 atoms): 179 to 240 s each on 16 vCPUs (AMD EPYC).", "a film's one-shot HSE06 single point in VASP, after one in r²SCAN+rVV10 (60 atoms): 1,203 s on 16 vCPUs (AMD EPYC).", "a crystal's r²SCAN+rVV10 relaxation in VASP, with steps from PET-MAD, 2 runs (12 atoms): 330 to 446 s each on 8 vCPUs (Intel Xeon).", "a molecule's r²SCAN+rVV10 relaxation in VASP, and its single points in the other functionals (2 atoms): 239 s on 16 vCPUs (AMD EPYC)."]}